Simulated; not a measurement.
{"formula": "Y2Ni3RhGe4", "space_group": "P-4m2", "property": "magnetic ground state among collinear orders", "method": {"name": "r²SCAN", "program": "dft", "known_error": "On metals of V to Ni other than oxides and halides in our tests, it told rightly whether a magnet has a net moment or is an antiferromagnet in 82 of 96, made strong magnets' net moments 14% too large on average, and gave moments to 13 of 22 that have no magnetic order. Its competing phases and elements may have used any of our builds. Put on one zero, their energies agreed within 0.13 meV per atom in nine of ten, but about one magnetic run in fifty ended in another state."}, "notes": ["The moments are spins alone, and a site's is that within a sphere whose radius is about 0.4 of its atom's shortest bond.", "A label such as Ni1 counts that element's sites, in the structure's order.", "Plain r²SCAN's moments in the antiferromagnetic metals that we tested were about right where the measured ones are large, but 1 to 2 μB too high where those are about 2 μB or less. Plain r²SCAN also gives moments, small or large, to many metals that have no magnetic order."], "caution": "Some of these results are doubtful; see the notes after them.", "structure": {"cell": {"a": 4.056, "c": 9.793}, "sites": [["Y", "2g", 0, 0.5, 0.2561], ["Ni", "1a", 0, 0, 0], ["Ni", "2g", 0, 0.5, 0.6237], ["Rh", "1b", 0.5, 0.5, 0], ["Ge", "1c", 0.5, 0.5, 0.5], ["Ge", "1d", 0, 0, 0.5], ["Ge", "2g", 0, 0.5, 0.8615]], "relaxed_in": "r²SCAN", "starting_structure": "a calculated one from the Alexandria database"}, "values": {"magnetic_order": "antiferromagnetic", "kind_of_order_is_decided_in_this_method": false, "net_moment_μB_per_formula_unit": 0.0, "site_moments_μB": {"Ni1": [0.36, -0.36]}, "list_of_orders": [{"order": "the ground state's order (spins opposed in all of the Ni1–Ni1 pairs at 4.05 Å and none at 9.82 Å)", "energy_meV_per_magnetic_atom": -2.6}, {"order": "spins opposed in none of the Ni1–Ni1 pairs at 4.05 Å and all at 9.82 Å", "energy_meV_per_magnetic_atom": -0.7}, {"order": "parallel spins", "energy_meV_per_magnetic_atom": 0}, {"order": "spins opposed in none of the Ni1–Ni1 pairs at 4.05 Å and half at 9.82 Å", "energy_meV_per_magnetic_atom": 0.5}]}, "ground_state": {"method": "r²SCAN", "program": "dft", "energy_above_hull_meV_per_atom": 7}, "notes_on_the_results": {"notes": ["By their coarse meshes of k-points, the list's energies can be several meV off.", "The magnetic order is undecided, since the lowest states are too close to rank with confidence. One of them has a net moment of 0.5 μB per formula unit, and the values are for another. Spins are opposed in all of the Ni1–Ni1 pairs at 4.06 Å and in none at 5.74 Å. The spins form alternating (110) layers, 2.9 Å apart. DFT often gives a metal weak moments that the real one lacks, so this one's may not be real.", "This is the lowest state found from nine collinear starts. The list's distances and energies, per magnetic atom, are from rougher runs with fewer k-points, on the structure relaxed from parallel spins. With the two compared states relaxed and with the full k-points, this state lies 2.0 meV per magnetic atom below parallel spins. The list leaves out further states, from +0.9 up. The atoms that count as magnetic here are 1/3 of the Ni."]}}